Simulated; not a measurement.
{"formula": "RbMnO4", "space_group": "Pnma", "property": "Seebeck coefficient against doping and temperature", "of": {"carriers": "holes"}, "method": {"name": "Boltzmann equation at a constant relaxation time, on HSE06's bands with spin–orbit coupling, as our own script fitted them to its levels and r²SCAN's", "program": "The DFT code and BoltzTraP2 26.3.1", "known_error": "In our only tests with gaps over 1 eV in r²SCAN, on three oxides and TiCoSb, whose gaps reach 2.2 eV, it fell short of all 14 measured coefficients, typically by a third. Our checks add no k-points between the lines that a note describes, so a value can occasionally be off by several times what they show, above all where many bands cross near an edge, as in a supercell."}, "notes": ["Each mass is that of one parabolic band with as many holes and the same conductivity or Seebeck coefficient.", "While one sign of carrier conducts, the coefficient depends on how the relaxation time changes with energy, and not on its length. The second set of values has scattering in proportion to the density of states, which in doped crystals missed measurements by more, nearly always falling short, and sometimes had the wrong sign.", "Doping only moves the Fermi level in the static crystal's bands, which is crude at 10²¹ per cm³. Phonon drag and polarons are left out, and whether the crystal can be so doped or so heated isn't calculated.", "The remaining notes are on the crystal's structure and ground state.", "The gap in r²SCAN is typically 20 to 30% too narrow, by our tests."], "caution": "Some of these results are doubtful; see the notes after them.", "values": {"net_doping_per_cm3": [1e+18, 1e+19, 1e+20, 1e+21], "seebeck_coefficient_microvolt_per_K": {"300 K": [753, 554, 356, 164], "600 K": [834, 636, 437, 243], "900 K": [876, 678, 480, 282]}, "seebeck_coefficient_with_scattering_by_density_of_states_microvolt_per_K": {"300 K": [723, 524, 326, 127], "600 K": [793, 595, 396, 200], "900 K": [842, 643, 445, 249]}, "seebeck_coefficient_by_axis_microvolt_per_K": {"a": {"300 K": [827, 629, 433, 254], "600 K": [917, 718, 520, 322], "900 K": [934, 736, 537, 338]}, "b": {"300 K": [753, 555, 356, 162], "600 K": [824, 626, 428, 231], "900 K": [865, 667, 468, 271]}, "c": {"300 K": [742, 544, 346, 154], "600 K": [837, 639, 441, 249], "900 K": [882, 683, 485, 288]}}, "conductivity_over_relaxation_time_1e18_per_ohm_m_s": {"300 K": [0.004, 0.04, 0.39, 3.5], "600 K": [0.0026, 0.026, 0.26, 2.4], "900 K": [0.0019, 0.019, 0.19, 1.8]}, "conductivity_over_relaxation_time_by_axis_1e18_per_ohm_m_s": {"a": {"300 K": [0.00039, 0.0039, 0.039, 0.4], "600 K": [0.00052, 0.0052, 0.052, 0.54], "900 K": [0.00054, 0.0054, 0.054, 0.54]}, "b": {"300 K": [0.0083, 0.083, 0.82, 7.4], "600 K": [0.0052, 0.052, 0.52, 4.8], "900 K": [0.0037, 0.037, 0.36, 3.5]}, "c": {"300 K": [0.0033, 0.032, 0.32, 2.7], "600 K": [0.0021, 0.021, 0.2, 1.9], "900 K": [0.0016, 0.016, 0.16, 1.5]}}, "fermi_level_below_the_valence_band_top_eV": {"300 K": [-0.18, -0.12, -0.06, 0.01], "600 K": [-0.41, -0.29, -0.17, -0.04], "900 K": [-0.66, -0.48, -0.3, -0.12]}, "conductivity_mass_in_electron_masses": {"300 K": [7.1, 7.1, 7.2, 8.0], "600 K": [11, 11, 11, 12], "900 K": [15, 15, 15, 15]}, "seebeck_mass_in_electron_masses": {"300 K": [7.4, 7.4, 7.4, 6.9], "600 K": [7.0, 7.0, 7.0, 6.9], "900 K": [6.5, 6.5, 6.4, 6.4]}, "highest_power_factor_over_relaxation_time_1e10_W_per_m_K2_s": {"300 K": 9.5, "600 K": 14, "900 K": 15}, "doping_at_that_power_factor_per_cm3": {"300 K": 8e+20, "600 K": 1e+21, "900 K": 1e+21}, "seebeck_coefficient_at_that_power_factor_microvolt_per_K": {"300 K": 179, "600 K": 243, "900 K": 282}, "gap_of_these_bands_eV": 3.35}, "structure": {"cell": {"a": 9.574, "b": 5.62, "c": 7.626}, "sites": [["Rb", "4c", 0.1904, 0.25, 0.1513], ["Mn", "4c", 0.0467, 0.25, 0.7058], ["O", "4c", 0.1427, 0.25, 0.5354], ["O", "4c", 0.3855, 0.25, 0.8469], ["O", "8d", 0.0795, 0.0185, 0.8203]], "relaxed_in": "r²SCAN", "starting_structure": "a measured one from the Crystallography Open Database"}, "ground_state": {"method": "r²SCAN", "program": "dft", "energy_above_hull_meV_per_atom": 12, "magnetic_order": "none"}, "notes_on_the_results": {"notes": ["The holes are so heavy that they may hop rather than move in bands, which the calculation assumes.", "The bands are r²SCAN's, corrected by a fit to HSE06's own levels at 36 k-points. Near the edges the fit misses a point that is left out of it by about 2 meV, on average.", "The bands have a gap of 3.35 eV, against a gap of 2.28 eV in r²SCAN with spin–orbit coupling.", "Within 0.3 eV of their top, the valence bands have maxima at the zone-boundary point k = (0, 0, 0.5) (one valley, shared by 2 bands), at Γ (one valley, 0.07 eV lower), at the zone-boundary point k = (0, 0, 0.5) (one valley, shared by 2 bands, 0.09 eV lower), at the zone-boundary point k = (0, 0.5, 0) (one valley, 0.10 eV lower) and further off at other points. Here k is in the reciprocal axes of the conventional cell. Valleys with a barrier of under 15 meV between them count as one. Where two bands cross, the interpolation can make the crossing look like a valley.", "The sums count the calculated bands' states within 1.2 eV of the band edges, with BoltzTraP2's limit on the Fermi function's argument (fd._FD_XMAX) set to 60. For the second set, our script finds the mean squared velocity at each energy in bins of 0.005 meV, on up to eight randomly shifted k-meshes.", "BoltzTraP2 interpolated the bands from 168 k-points that symmetry leaves distinct, and misses further points near the edges by about 2 meV. The crystal's lattice planes lie up to 9.6 Å apart, so each k-point near a band edge was put on a line of 12 across the zone, at right angles to those planes. As a check, the sums were repeated with lines of half as many, and with a Fourier series that is smoother from one line to the next, each time with other random shifts. That changes the given tables of Seebeck coefficients and conductivities by 4% or less, with a coefficient's size taken as at least 86 μV/K and at most 500.", "The values without an axis are for grains of all orientations side by side. It can conduct under 5% as well along a as it does at best, so the coefficient there is of little use.", "The highest power factor is sought among the dopings of 10¹⁷ to 10²¹ per cm³ that give the coefficient the carriers' own sign, and leave the Fermi level within 0.5 eV of the gap. At 600 and 900 K it is still rising at one of those limits."]}, "run_times": {"this_property": ["r²SCAN+SOC single point with band energies, 4 runs (24 atoms, 24 k-points): from 22 s (bands at 6 k-points) to 52 s (bands at 40 k-points) on 16 vCPUs, summing to 2.2 min.", "Gaussian-process model of a hybrid's correction to the bands, 3 runs: 2 s each on 4 vCPUs (AMD EPYC), summing to 6 s.", "HSE06+SOC single point with band energies, 4 runs (24 atoms, 12 k-points, light settings): from 2.0 min (bands at 6 k-points) to 3.3 min (bands at 9 k-points) on 32 vCPUs (Intel Xeon), summing to 10 min.", "r²SCAN+SOC single point with band energies, 2 runs (24 atoms, 24 k-points, bands at 62 k-points): 59 to 86 s each on 16 vCPUs (Intel Xeon).", "BoltzTraP2, band interpolation and Boltzmann transport, 3 runs (24 atoms, 20 bands): from 15 s (168 irreducible k-points) to 23 s (91 irreducible k-points) on 4 vCPUs (AMD EPYC), summing to 56 s.", "BoltzTraP2, band interpolation and search for valleys (24 atoms, 20 bands, 50 irreducible k-points): 3 s on 4 vCPUs (AMD EPYC).", "Together these used 6.8 vCPU-hours."]}}